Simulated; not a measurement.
{"formula": "RbMnH3", "space_group": "P6_3/mmc", "property": "magnetic ordering temperature, exchange couplings and magnons", "method": {"name": "r²SCAN linear response, with a classical Monte Carlo", "program": "The DFT code and UppASD 6.0.2"}, "notes": ["These values belong to the calculated collinear order, which may well not be the real one, and another order would have others.", "The spins are turned slightly, with all the electrons free to relax, and the energy is mapped on E = −Σ J e·e over pairs of unit vectors, so a positive J favours parallel spins.", "The model leaves out anisotropy, which can hold a collinear order against a small gain.", "The Curie–Weiss temperature is much rougher than an ordering temperature, and can have the wrong sign where couplings compete.", "A coupling's neighbours are the number of such pairs that an atom of its first site has, on average.", "With the same couplings, quantum spins S would have mean-field and Curie–Weiss temperatures (S + 1)/S times as large as these classical ones.", "The remaining notes are on the crystal's structure and ground state.", "r²SCAN can choose the wrong magnetic order, or give one to a crystal that really has none."], "caution": "Some of these results are doubtful; see the notes after them.", "structure": {"cell": {"a": 6.076, "c": 5.124}, "sites": [["Rb", "2c", "1/3", "2/3", 0.25], ["Mn", "2a", 0, 0, 0], ["H", "6h", 0.8648, 0.7296, 0.25]], "relaxed_in": "r²SCAN", "starting_structure": "a calculated one, made by putting other elements into a structure from the Materials Project or the Crystallography Open Database and relaxing it with the learned potential PET-OMat"}, "values": {"neel_temperature_K": 89, "mean_field_temperature_K": 855, "curie_weiss_temperature_K": -917, "model_keeps_the_order": false, "magnon_bandwidth_meV": null, "mean_spins_with_what_they_induce_μB": {"Mn": 4.71}, "chief_couplings": [{"pair": "Mn–Mn", "distance_Å": 2.56, "neighbours": 2, "spins": "opposed", "J_meV": -110.7}, {"pair": "Mn–Mn", "distance_Å": 5.12, "neighbours": 2, "spins": "parallel", "J_meV": -1.5}, {"pair": "Mn–Mn", "distance_Å": 6.08, "neighbours": 6, "spins": "67% opposed", "J_meV": -1.3}]}, "ground_state": {"method": "r²SCAN", "program": "dft", "energy_above_hull_meV_per_atom": 21, "magnetic_order": "antiferromagnetic"}, "notes_on_the_results": {"notes": ["With all its spins parallel, the crystal lies 34 meV per spin above this order in r²SCAN, which is far less than in the model. So its spins don't follow the model, and none of these values can be relied on.", "In this calculation it is an insulator.", "All of one atom's couplings add up to: Mn +220 meV. In such a sum each counts as positive where it favours this order. The model fades them out between 7 and 14 Å, and each sum is of the faded ones, though the chief couplings are given whole. In the model, parallel spins lie 229 meV per spin above this order, with the structure held.", "Cooled in UppASD, the model ends in a spiral or canted state, 0.31 meV per spin below this order. That gain is 0.3% of the cooled state's energy. In that state the Mn–Mn pairs at 6.08 Å that are parallel in this order have a mean cosine of −0.50, and the Mn–Mn pairs at 6.08 Å that are opposed in this order have a mean cosine of −0.50.", "In a classical Monte Carlo (UppASD) the cooled state orders at 89 K, against 855 K in mean field. That state isn't the collinear order that was calculated, but is nearly level with it and has no net moment either, so its temperatures are taken for the crystal's. In one direction its order has next to no stiffness, since its layers or chains are hardly coupled or since couplings cancel, and a lone layer or chain of such spins never quite orders. So the Monte Carlo's figure is only an estimate: the temperature at which the order spreads across the finite sample that was simulated, or across one of its layers. Whether and where the real crystal orders would depend on its anisotropy and on quantum fluctuations, which are left out.", "The response is on a k-mesh of 64 points, with a smearing of 0.05 eV.", "For Cr, Mn, Fe and Ni, r²SCAN's couplings are usually too strong (judging by Alaei et al., arXiv:2504.15764). Classical spins order too low, which partly hides that in the temperature.", "The remaining notes are on the crystal's structure and ground state.", "Against the structure on which the magnetic orders were first compared, the lowest one's relaxation strains the crystal by up to 3.1% and shifts atoms by up to 0.07 Å.", "Without a U, the gap in r²SCAN of a compound with moments on an open d shell can be several times too narrow."]}, "run_times": {"this_property": ["r²SCAN single point (20 atoms, 48 k-points, spin-polarised, light settings): 19 s on 4 vCPUs (Intel Xeon).", "r²SCAN single point with exchange couplings (20 atoms, 64 k-points, spin-polarised): 4.4 min on 16 vCPUs (Intel Xeon).", "UppASD, classical Heisenberg Monte Carlo temperature scan with the model's ground state (4 spins and 272 couplings per cell, supercells of some thousands of spins): 4.1 min on 2 vCPUs (AMD EPYC).", "UppASD, classical Heisenberg Monte Carlo temperature scan with the model's ground state, repeated with runs 16 times as long (4 spins and 272 couplings per cell, supercells of some thousands of spins): 23 min on 4 vCPUs (AMD EPYC).", "Together these used 2.8 vCPU-hours."]}}